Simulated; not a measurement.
{"material": "amorphous Dy₂Mg₂O₅ on GaN", "family": "amorphous insulators on GaN and silicon carbide", "design": {"channel": "GaN", "host": "Dy", "guest": "Mg", "share": 0.5, "nitrogen": 0}, "what": "one cell of amorphous Dy₂Mg₂O₅", "formula": "Dy24Mg24O60", "method": "Quenched from the melt with the learned potential PET-MAD, which also gave the vibrations, and relaxed with its cell in r²SCAN (our DFT code). The gap with vibrations is from one snapshot, so its difference from the gap at rest is noisy. A gap is at Γ. It passes over one filled level for every 20 anions, and up to as many empty ones that are spread over fewer than ten atoms. The optical permittivity is from r²SCAN in VASP.", "check_against_measurements": {"summary": "Barriers for holes were compared with 18 photoemission values from three groups, mostly of simple oxides on GaN. A change of insulator within one group's values was 0.63 eV off, against 1.03 eV for predicting no change, but among the metal oxides alone it was hardly better than predicting no change. Barriers for electrons failed the same check (1.6 eV off, no better than no change), and oxynitrides, the interface's own dipole and the other properties are unchecked.", "properties": {"barrier for holes": {"bar": "missed, with an error in a change of 0.63 eV, where 0.5 was allowed and predicting no change gives 1.03", "least_change_taken_as_resolved": "0.65 eV"}}, "failed": {"barrier for electrons": "an error in a change of 1.63 eV, against a bar of 0.50 and 1.60 for predicting no change"}}, "known_limit": "Against 12 measured cases on GaN and SiC, ten of this method's conduction edges were within about 0.8 eV, as often high as low. MgO's was about 3 eV too low, and that of an oxide of Al and Ti 1.5 eV too high. So a change in the barrier for electrons between insulators was no better than predicting none. Where our DFT code holds a lanthanide's 4f shell in the core, it uses pslibrary's PAW files with an added f projector. That projector was set by agreement with VASP, so a repeat in VASP isn't wholly independent.", "caveats": ["The learned potential treated Dy as Y. DFT has Dy with its 4f shell in the core, so the edges leave out any 4f levels.", "By our own rule, a cell is partly crystallised if its cations' strongest Bragg peak is over half a perfect crystal's. Glassy ones have 0.15 to 0.4 of it, and some lie between.", "The hybrid's gaps of these glasses can miss those of real films by about 2 eV either way. Silica's is 9.9 eV against a measured 8.9 (Afanas'ev and Stesmans, 2000), and MgO's barriers on GaN are 2.3 eV for holes and 0.1 for electrons, against a measured 1.2 and 2.8 (Supardan and colleagues, 2019)."], "quench_ps": 13.8, "partly_crystallised": false, "density_g_cm3": 6.124, "optical_permittivity_zz": 3.4, "gap_ev": {"r2scan": 3.743, "hse06": 4.719, "dielectric_dependent_pbe0": 5.852, "dielectric_dependent_pbe0_with_vibrations": 5.513}, "cations": {"Dy": {"anions_around": 6.125, "median_bond_angstrom": 2.291}, "Mg": {"anions_around": 4.417, "median_bond_angstrom": 2.006}}, "largest_force_left_ev_angstrom": 0.04, "structure_from_learned_potential": {"lattice_angstrom": [[11.478, 0.0, 0.0], [0.0, 11.478, 0.0], [0.0, 0.0, 11.478]], "sites_fractional": [["O", 0.9057, 0.1264, 0.0344], ["O", 0.1236, 0.0242, 0.9783], ["Dy", 0.8072, 0.5504, 0.6305], ["O", 0.0781, 0.8348, 0.4197], ["O", 0.3344, 0.6799, 0.3167], ["Mg", 0.3479, 0.765, 0.9375], ["O", 0.0574, 0.0711, 0.2533], ["Mg", 0.0929, 0.5109, 0.7369], ["O", 0.7061, 0.5875, 0.4505], ["Dy", 0.7561, 0.213, 0.5926], ["O", 0.0055, 0.7105, 0.9426], ["Mg", 0.0469, 0.7196, 0.549], ["O", 0.7126, 0.0265, 0.687], ["Mg", 0.6947, 0.7888, 0.1834], ["O", 0.4501, 0.0549, 0.5289], ["Mg", 0.8494, 0.6533, 0.3824], ["O", 0.3622, 0.1825, 0.3277], ["Mg", 0.5399, 0.0559, 0.6999], ["Mg", 0.78, 0.865, 0.7013], ["O", 0.3646, 0.3161, 0.5962], ["O", 0.3133, 0.8408, 0.524], ["O", 0.4282, 0.8879, 0.0058], ["Mg", 0.2029, 0.3307, 0.8897], ["Dy", 0.0107, 0.392, 0.469], ["Mg", 0.8393, 0.7161, 0.8876], ["Dy", 0.5094, 0.0217, 0.3395], ["O", 0.5808, 0.9129, 0.1851], ["Mg", 0.3037, 0.9876, 0.5995], ["Mg", 0.3294, 0.1825, 0.4941], ["O", 0.8502, 0.5479, 0.2422], ["Dy", 0.4261, 0.7902, 0.1734], ["Dy", 0.6165, 0.3154, 0.8428], ["Mg", 0.954, 0.43, 0.1648], ["Dy", 0.4966, 0.3173, 0.2871], ["Dy", 0.0066, 0.9743, 0.5527], ["O", 0.8665, 0.8258, 0.56], ["O", 0.2434, 0.175, 0.7964], ["O", 0.1789, 0.6123, 0.6204], ["O", 0.9648, 0.1957, 0.5219], ["Dy", 0.749, 0.4173, 0.3675], ["O", 0.7339, 0.7037, 0.7487], ["O", 0.371, 0.11, 0.0714], ["Mg", 0.8978, 0.381, 0.8669], ["Dy", 0.2802, 0.4737, 0.5298], ["O", 0.2013, 0.5003, 0.8755], ["O", 0.4583, 0.4635, 0.4241], ["O", 0.4758, 0.6839, 0.593], ["Dy", 0.253, 0.5306, 0.2256], ["Dy", 0.689, 0.5351, 0.0919], ["O", 0.9246, 0.5223, 0.7752], ["Dy", 0.7636, 0.2338, 0.1265], ["O", 0.3988, 0.6529, 0.8293], ["O", 0.625, 0.461, 0.6822], ["Dy", 0.392, 0.5119, 0.9578], ["O", 0.5857, 0.5028, 0.9307], ["O", 0.186, 0.2688, 0.0583], ["O", 0.5757, 0.6625, 0.208], ["O", 0.0396, 0.2925, 0.8537], ["Mg", 0.3945, 0.2369, 0.7508], ["Dy", 0.9451, 0.6957, 0.1314], ["O", 0.7714, 0.7032, 0.047], ["Mg", 0.3532, 0.2734, 0.0505], ["O", 0.8287, 0.3832, 0.5379], ["O", 0.5913, 0.8604, 0.4326], ["Mg", 0.4796, 0.8592, 0.5613], ["O", 0.1775, 0.4418, 0.377], ["Dy", 0.3117, 0.018, 0.8949], ["Dy", 0.5654, 0.6228, 0.7511], ["O", 0.0959, 0.8404, 0.6664], ["Mg", 0.0611, 0.1852, 0.9819], ["Mg", 0.1385, 0.6125, 0.9833], ["O", 0.389, 0.414, 0.1439], ["O", 0.3961, 0.3363, 0.8936], ["Dy", 0.8218, 0.0839, 0.8535], ["O", 0.9024, 0.3074, 0.2851], ["Dy", 0.5281, 0.6436, 0.4092], ["Dy", 0.285, 0.7522, 0.6898], ["O", 0.0221, 0.8546, 0.155], ["Dy", 0.5447, 0.0465, 0.0419], ["O", 0.3379, 0.9337, 0.2751], ["Dy", 0.0479, 0.8855, 0.8475], ["O", 0.6552, 0.3847, 0.2033], ["O", 0.8372, 0.3973, 0.0328], ["O", 0.6787, 0.173, 0.9698], ["O", 0.5922, 0.1522, 0.2095], ["Mg", 0.5332, 0.3618, 0.5653], ["O", 0.9799, 0.0503, 0.7375], ["O", 0.4145, 0.9212, 0.7169], ["Mg", 0.9482, 0.1533, 0.3543], ["O", 0.1883, 0.0952, 0.5515], ["O", 0.2307, 0.8397, 0.8563], ["O", 0.4803, 0.1086, 0.8544], ["O", 0.8481, 0.8903, 0.8604], ["Mg", 0.7633, 0.8824, 0.4326], ["O", 0.5683, 0.2324, 0.6804], ["O", 0.63, 0.2823, 0.4414], ["Dy", 0.2413, 0.0922, 0.2097], ["O", 0.1206, 0.3847, 0.619], ["O", 0.3021, 0.6567, 0.0624], ["Dy", 0.0884, 0.2039, 0.6845], ["O", 0.08, 0.5473, 0.1338], ["O", 0.7947, 0.2681, 0.7765], ["O", 0.9539, 0.582, 0.4972], ["Mg", 0.0064, 0.0063, 0.1007], ["O", 0.8273, 0.7935, 0.2924], ["Mg", 0.2439, 0.8206, 0.3772], ["Mg", 0.9726, 0.903, 0.3066], ["O", 0.8691, 0.0118, 0.401]]}, "structure_after_r2scan": {"lattice_angstrom": [[11.452, 0.065, 0.367], [0.065, 11.439, -0.01], [0.367, -0.01, 11.279]], "sites_fractional": [["O", 0.8927, 0.1231, 0.038], ["O", 0.102, 0.0471, 0.9584], ["Dy", 0.8097, 0.5538, 0.6184], ["O", 0.0885, 0.8439, 0.4178], ["O", 0.3358, 0.6752, 0.3335], ["Mg", 0.4378, 0.8425, 0.8577], ["O", 0.0568, 0.0681, 0.2585], ["Mg", 0.0866, 0.5186, 0.7217], ["O", 0.7036, 0.5889, 0.4499], ["Dy", 0.7698, 0.2117, 0.5848], ["O", 0.019, 0.7201, 0.9276], ["Mg", 0.0385, 0.7242, 0.5422], ["O", 0.735, 0.0366, 0.6826], ["Mg", 0.6922, 0.7913, 0.179], ["O", 0.483, 0.0414, 0.5532], ["Mg", 0.8476, 0.642, 0.3654], ["O", 0.3851, 0.1706, 0.3684], ["Mg", 0.5611, 0.0545, 0.7086], ["Mg", 0.7463, 0.8565, 0.7079], ["O", 0.3664, 0.3137, 0.6118], ["O", 0.329, 0.8382, 0.5662], ["O", 0.4076, 0.9038, 0.0149], ["Mg", 0.1734, 0.3838, 0.9069], ["Dy", 0.0184, 0.3925, 0.4551], ["Mg", 0.8534, 0.7029, 0.8679], ["Dy", 0.5246, 0.0219, 0.3496], ["O", 0.578, 0.917, 0.1748], ["Mg", 0.2399, 0.9624, 0.6511], ["Mg", 0.3524, 0.1539, 0.5409], ["O", 0.8457, 0.5414, 0.2239], ["Dy", 0.4198, 0.7889, 0.169], ["Dy", 0.6387, 0.3284, 0.8392], ["Mg", 0.9661, 0.4199, 0.1426], ["Dy", 0.4776, 0.3164, 0.2777], ["Dy", 0.9847, 0.9759, 0.5546], ["O", 0.8625, 0.8174, 0.5624], ["O", 0.2632, 0.1195, 0.7372], ["O", 0.1674, 0.6148, 0.5983], ["O", 0.9711, 0.1919, 0.514], ["Dy", 0.7379, 0.4105, 0.3644], ["O", 0.7365, 0.6877, 0.7484], ["O", 0.3326, 0.1273, 0.1134], ["Mg", 0.9016, 0.3864, 0.8503], ["Dy", 0.2933, 0.4677, 0.5265], ["O", 0.2044, 0.5408, 0.8509], ["O", 0.4785, 0.4486, 0.4194], ["O", 0.4326, 0.6182, 0.5967], ["Dy", 0.2395, 0.5462, 0.231], ["Dy", 0.6916, 0.5357, 0.0866], ["O", 0.9226, 0.536, 0.7718], ["Dy", 0.7524, 0.2346, 0.1229], ["O", 0.4126, 0.6738, 0.8472], ["O", 0.6368, 0.4555, 0.6789], ["Dy", 0.391, 0.5164, 0.963], ["O", 0.5791, 0.4999, 0.9296], ["O", 0.1158, 0.3217, 0.0664], ["O", 0.5731, 0.6644, 0.2038], ["O", 0.0506, 0.3036, 0.8362], ["Mg", 0.3922, 0.2308, 0.7697], ["Dy", 0.9416, 0.7003, 0.1183], ["O", 0.7747, 0.7028, 0.0354], ["Mg", 0.2828, 0.2844, 0.0809], ["O", 0.8354, 0.3856, 0.5261], ["O", 0.5923, 0.8402, 0.4291], ["Mg", 0.4914, 0.8732, 0.5713], ["O", 0.1968, 0.4221, 0.3716], ["Dy", 0.2881, 0.0355, 0.928], ["Dy", 0.5638, 0.6234, 0.739], ["O", 0.0942, 0.8487, 0.6628], ["Mg", 0.0341, 0.205, 0.9765], ["Mg", 0.16, 0.6476, 0.9847], ["O", 0.3655, 0.4152, 0.1485], ["O", 0.3375, 0.3298, 0.9113], ["Dy", 0.8198, 0.08, 0.8501], ["O", 0.8905, 0.3015, 0.272], ["Dy", 0.5228, 0.6396, 0.4072], ["Dy", 0.2818, 0.7102, 0.7036], ["O", 0.0272, 0.8592, 0.1398], ["Dy", 0.521, 0.0614, 0.0534], ["O", 0.3531, 0.9239, 0.3061], ["Dy", 0.0448, 0.895, 0.8446], ["O", 0.6434, 0.387, 0.2001], ["O", 0.8322, 0.3928, 0.0158], ["O", 0.6665, 0.1732, 0.9641], ["O", 0.5864, 0.1555, 0.2109], ["Mg", 0.5372, 0.352, 0.5714], ["O", 0.9879, 0.0613, 0.7361], ["O", 0.5577, 0.8564, 0.7248], ["Mg", 0.9352, 0.1525, 0.3472], ["O", 0.1932, 0.0727, 0.517], ["O", 0.2657, 0.8784, 0.8168], ["O", 0.4644, 0.0833, 0.8606], ["O", 0.8499, 0.8859, 0.8468], ["Mg", 0.7628, 0.8687, 0.4343], ["O", 0.5666, 0.2325, 0.7018], ["O", 0.6446, 0.2641, 0.4506], ["Dy", 0.2378, 0.0731, 0.3071], ["O", 0.1179, 0.3869, 0.6082], ["O", 0.3064, 0.6545, 0.0755], ["Dy", 0.1022, 0.2037, 0.6686], ["O", 0.0803, 0.5632, 0.1267], ["O", 0.8091, 0.2694, 0.7702], ["O", 0.9595, 0.5834, 0.4755], ["Mg", 0.0119, 0.0184, 0.1038], ["O", 0.8312, 0.7899, 0.2843], ["Mg", 0.2604, 0.8134, 0.4161], ["Mg", 0.9799, 0.8993, 0.3027], ["O", 0.858, 0.0087, 0.4032]]}, "run_times": ["r²SCAN and HSE06 on the channel's crystal in our DFT code (4 atoms): 11 s on 16 vCPUs (Intel Xeon).", "melt, quench and vibrations of the glass with PET-MAD, 6 runs (108 atoms): 1,722 to 2,283 s each on 4 vCPUs (AMD EPYC).", "r²SCAN relaxation of the glass in our DFT code, 6 runs (108 atoms): 106 to 347 s each on 16 vCPUs (AMD EPYC, Intel Xeon).", "levels of the glass in our DFT code, once with HSE06 and twice with dielectric-dependent PBE0, 6 runs (108 atoms): 247 to 714 s each on 16 vCPUs (AMD EPYC, Intel Xeon).", "melt and quench of the insulator on the channel with PET-MAD, 10 runs (294 atoms): 1,310 to 3,561 s each on 16 vCPUs (AMD EPYC).", "r²SCAN relaxation of the stack in our DFT code, 10 runs (384 atoms): 302 to 1,383 s each on 16 vCPUs (AMD EPYC, Intel Xeon)."]}